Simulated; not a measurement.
{"formula": "NbRhGa", "space_group": "P-62m", "property": "electric field gradients and quadrupole couplings", "method": {"name": "r²SCAN", "program": "dft", "known_error": "In our tests on 74 crystals, 83 quadrupole couplings of various elements lay typically 10% from the measured ones, and within 25% four times in five, though small ones can be far off."}, "notes": ["The gradients are for atoms at rest. Vzz is the tensor's principal value of largest size. A coupling is the size of eQVzz/h, for the isotope's tabulated quadrupole moment Q (Stone, IAEA, INDC(NDS)-0833, 2021). A site's number counts its element's sites in the structure's order."], "caution": "Some of these results are doubtful; see the notes after them.", "structure": {"cell": {"a": 7.419, "c": 2.882}, "sites": [["Nb", "3f", 0.3656, 0, 0], ["Rh", "1a", 0, 0, 0], ["Rh", "2d", "1/3", "2/3", 0.5], ["Ga", "3g", 0.7031, 0, 0.5]], "relaxed_in": "r²SCAN", "starting_structure": "a calculated one from the Alexandria database"}, "values": {"sites": {"Nb": {"Vzz_1e21_V_per_m2": 5.13, "asymmetry": 0.65, "isotope": "93Nb", "quadrupole_coupling_size_MHz": 39.7, "highest_NQR_line_MHz": 6.38}, "Rh1": {"Vzz_1e21_V_per_m2": 3.73, "asymmetry": 0.0}, "Rh2": {"Vzz_1e21_V_per_m2": 3.89, "asymmetry": 0.0}, "Ga": {"Vzz_1e21_V_per_m2": 6.7, "asymmetry": 0.24, "Vzz_axis": "along c (towards a neighbouring Ga)", "isotope": "69Ga", "quadrupole_coupling_size_MHz": 27.7, "highest_NQR_line_MHz": 14.0}}}, "ground_state": {"method": "r²SCAN", "program": "dft", "energy_above_hull_meV_per_atom": 26, "magnetic_order": "none"}, "notes_on_the_results": {"notes": ["By Löwdin's projections, Ga's p orbital along the axis of Vzz holds 0.71 electrons, and the two across it 0.87 each on average. These counts move charge from anions to cations, so they compare only between sites with like neighbours, and to about 0.03 electron. In our tests an imbalance of under 0.2 electron followed the gradient poorly.", "At Nb, Rh1 and Rh2, a coarser mesh of k-points may change the gradient by up to a quarter, or by 0.04 × 10²¹ V/m² where it is small.", "The remaining notes are on the crystal's structure and ground state.", "The crystal lies 26 meV per atom above another structure of this formula, one from OQMD in space group P6_3/mmc."]}, "run_times": {"this_property": ["r²SCAN single point with electric field gradients (9 atoms, 3,388 k-points): 20 s on 16 vCPUs (AMD EPYC).", "r²SCAN single point with electric field gradients (9 atoms, 1,782 k-points): 33 s on 4 vCPUs (AMD EPYC).", "r²SCAN single point (9 atoms, 833 k-points): 31 s on 4 vCPUs (AMD EPYC).", "Together these used 9.6 vCPU-minutes."]}}